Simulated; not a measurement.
{"material": "amorphous SiO₂/largely crystalline HfO₂ with an oxide layer of 50% Bi and 50% Ge", "family": "dipole layers between amorphous silica and largely crystalline hafnia", "design": {"dopant": "Ge", "codopant": "Bi", "share": 50}, "added_cations_1e14_per_cm2": {"Bi": 3.63, "Ge": 3.63}, "method": "Learned potentials made this structure. NEP89 quenched the two films, and PET-MAD relaxed them, and then, with every mass set to 25 u, melted the middle of the stack at 5000 K, held it at 3200 K for 4.5 ps, cooled it to 1400 K in 9 ps and then to 100 K, and relaxed it. r²SCAN at 500 eV (PAW, Γ point, dipole correction) then relaxed it for up to 12 steps, towards 0.12 eV/Å. Atoms tagged 0 stayed where the potentials put them, and those tagged 2 moved as one body. The undoped stacks' and crystalline oxides' values were calculated beforehand in the DFT code, with the same PAW files. A threshold shift is the vacuum step of a blank, which is the same stack with a layer of HfO₂, less this stack's.", "check_against_measurements": "This method missed its check: for six elements, differences between mean shifts were 0.32 V off, where 0.25 was allowed and predicting no change gives 0.44. That supports a large change's direction, and not its size. The other quantities are unchecked. No measured shift was compared for Bi. No measured shift was compared for Ge.", "limits": "There is no silicon channel, gate metal or fixed charge, and the layer was put at the interface by hand. The potentials have no explicit long-range electrostatics. PET-MAD's energies favour large dipoles more than r²SCAN's do, so it probably exaggerates differences between layers. The slab's free faces can set its gap. The melt's height is fixed by an assumed volume for each oxide, which the added thickness mostly repeats.", "note": "This is one small glass. Its step scatters from glass to glass by 0.6 to 1.2 V, depending on the layer, so only the mean of many is a prediction. A state's shares are as the DFT code divides it among the atoms, and another division would give other shares.", "zero_of_the_shifts": "The blank only adds HfO₂ to HfO₂, which should shift nothing, yet its vacuum step lies 0.26 ± 0.05 V from that of the stack with no layer, for an unknown cause. So the zero of these shifts is unsure by about that much, and those from the blank were mostly more negative than the measured ones.", "threshold_shift_of_all_cells_V": {"mean": -0.493, "standard_error": 0.067, "cells": 128, "mean_from_the_stack_with_no_layer": -0.228}, "r2SCAN": {"vacuum_step_hafnia_less_silica_eV": -1.349, "slab_gap_eV": 3.846, "highest_filled_state_shares": {"O": 0.96, "Si": 0.01, "Hf": 0.01, "Ge": 0.02, "Bi": 0.0}, "lowest_empty_state_shares": {"O": 0.44, "Si": 0.02, "Hf": 0.09, "Ge": 0.01, "Bi": 0.45}, "threshold_shift_V": -0.268, "largest_force_left_eV_per_angstrom": 0.043, "dopants": {"Bi": {"effective_coordination_number": 4.21, "oxygen_bond_angstrom": 2.244, "share_of_its_oxygens_on_Si": 0.23, "share_of_its_oxygens_on_Hf": 0.69}, "Ge": {"effective_coordination_number": 3.97, "oxygen_bond_angstrom": 1.751, "share_of_its_oxygens_on_Si": 0.19, "share_of_its_oxygens_on_Hf": 0.75}}, "Si_O_Si_bridges": 44, "oxygens_on_one_Si": 8, "O_O_bonds": 0}, "structure_from_the_learned_potentials": {"cell_angstrom": [10.5, 10.5, 29.0], "elements": "O O O O Si O Si O O O O O Si O O Si Si Si O Si Si O O O Si O Si O O Si O O O Si O O O O O Si Si O O Si O O O O O Si Si O O O O O O Si Si O Si O O O Si Si O O Si O O Si O O Hf Hf O O O O O O O O O Hf Hf O Hf O Hf Hf Hf Hf O O Hf O Hf O O O O O O O O Hf Hf O Hf Hf Hf O O O Hf O O O O O O Hf O Hf O O O O O O Hf Hf O O O Hf O O O O Hf Hf O Ge Ge O O Bi O O Bi O O O O O Bi Bi Ge O Ge O O O", "tags": "1011000011011110101110010000111011011111000100010111010000001110010100101121121211222112121112222122121112122222112222212112111112122121111222121111111111111111111111", "positions_angstrom": [[5.061, 6.24, 10.047], [8.443, 6.073, 7.552], [7.956, 2.622, 15.74], [5.516, 10.272, 11.863], [9.724, 2.888, 8.034], [2.887, 0.908, 7.738], [4.263, 3.494, 6.706], [10.034, 6.24, 5.542], [0.747, 8.948, 9.888], [9.591, 4.422, 13.416], [4.219, 4.968, 6.039], [10.191, 6.533, 9.938], [3.488, 1.804, 8.966], [6.56, 6.49, 12.202], [2.781, 4.802, 9.916], [7.697, 0.242, 5.563], [5.044, 3.667, 12.557], [8.454, 5.959, 5.919], [7.121, 1.473, 10.653], [2.408, 3.608, 10.937], [6.371, 5.623, 10.836], [3.634, 6.554, 7.901], [2.22, 6.694, 5.736], [9.518, 0.406, 11.24], [1.938, 1.7, 6.652], [7.77, 4.581, 5.329], [6.352, 8.117, 5.823], [4.83, 7.526, 5.678], [7.739, 5.565, 9.949], [5.978, 0.376, 10.418], [9.036, 3.029, 11.344], [3.028, 2.708, 5.95], [8.906, 8.818, 8.716], [9.09, 5.676, 9.026], [8.655, 2.882, 6.846], [9.216, 1.786, 9.079], [7.496, 5.684, 14.59], [0.968, 7.689, 12.143], [2.407, 2.207, 10.103], [8.714, 1.659, 10.592], [7.491, 9.409, 8.206], [9.236, 10.458, 5.12], [0.541, 7.594, 7.637], [0.046, 0.352, 12.497], [6.641, 9.567, 5.091], [3.904, 3.24, 8.298], [10.012, 4.357, 8.668], [6.599, 9.71, 9.515], [6.643, 8.289, 7.406], [3.537, 6.162, 9.474], [10.183, 3.339, 12.451], [5.364, 7.342, 14.429], [7.672, 0.173, 7.197], [9.904, 9.815, 13.609], [0.144, 10.117, 7.404], [0.609, 8.67, 5.236], [5.844, 3.1, 6.535], [0.024, 8.908, 8.485], [0.727, 7.261, 6.037], [7.322, 1.73, 5.011], [0.898, 7.444, 10.562], [3.505, 3.519, 12.112], [2.497, 7.215, 10.168], [1.306, 0.767, 5.479], [0.179, 10.134, 5.774], [6.2, 6.092, 13.771], [0.671, 2.4, 7.452], [9.472, 8.826, 16.118], [3.73, 6.478, 6.303], [7.495, 7.1, 5.277], [4.704, 1.015, 9.664], [7.357, 3.101, 5.918], [4.619, 4.093, 19.37], [7.665, 1.799, 20.129], [7.474, 7.158, 23.561], [1.113, 3.753, 19.912], [3.423, 7.198, 18.771], [8.622, 1.908, 23.989], [10.422, 1.938, 20.341], [8.948, 3.659, 22.176], [0.072, 7.746, 18.763], [2.825, 0.317, 18.07], [3.371, 5.404, 23.986], [0.974, 3.655, 21.983], [0.935, 8.907, 23.941], [6.579, 0.018, 19.944], [6.58, 1.286, 16.426], [8.623, 8.906, 23.989], [6.449, 3.443, 19.876], [6.222, 3.66, 21.976], [8.845, 4.351, 15.299], [4.187, 2.049, 18.437], [3.916, 9.111, 18.707], [7.474, 3.658, 23.562], [3.377, 8.912, 23.985], [6.181, 8.909, 23.93], [4.813, 8.91, 22.456], [0.532, 3.162, 18.072], [10.065, 8.908, 22.467], [3.376, 1.908, 23.985], [10.467, 0.176, 18.336], [3.693, 3.658, 22.168], [4.52, 1.482, 16.277], [1.307, 9.657, 15.413], [1.611, 1.68, 15.861], [3.698, 7.159, 22.176], [5.546, 2.271, 13.164], [4.813, 1.91, 22.455], [7.477, 0.157, 23.562], [0.932, 1.91, 23.944], [10.065, 1.909, 22.468], [2.227, 3.657, 23.566], [3.031, 0.207, 15.869], [5.069, 9.088, 20.329], [8.946, 7.161, 22.171], [6.177, 5.409, 23.933], [2.227, 7.158, 23.566], [6.224, 7.157, 21.974], [0.976, 7.161, 21.982], [2.657, 7.856, 14.119], [3.697, 0.161, 22.169], [2.206, 5.218, 19.187], [5.415, 0.093, 18.254], [2.231, 0.158, 23.567], [3.225, 6.092, 16.123], [9.018, 8.85, 18.168], [7.979, 0.216, 17.412], [8.275, 9.538, 19.894], [6.571, 0.218, 14.685], [0.929, 5.412, 23.934], [0.436, 4.242, 15.596], [8.619, 5.411, 23.985], [4.81, 5.408, 22.458], [3.903, 5.398, 17.908], [6.181, 1.911, 23.929], [6.19, 2.618, 17.977], [7.507, 7.627, 18.116], [1.456, 7.009, 19.84], [5.085, 1.725, 20.323], [8.95, 0.158, 22.176], [0.975, 0.157, 21.986], [6.224, 0.157, 21.976], [1.398, 0.468, 19.736], [10.061, 5.411, 22.461], [3.092, 3.548, 17.239], [1.464, 3.29, 16.566], [5.429, 0.562, 13.456], [8.74, 5.328, 17.012], [5.16, 4.826, 13.673], [9.99, 0.347, 15.633], [2.188, 9.103, 19.953], [2.502, 2.158, 19.79], [9.102, 1.938, 18.511], [5.762, 5.7, 17.333], [0.043, 5.424, 20.414], [0.99, 3.846, 11.636], [7.529, 4.995, 19.431], [1.576, 0.004, 12.216], [2.965, 8.966, 12.307], [0.313, 7.949, 14.539], [3.877, 7.469, 15.355], [10.488, 1.863, 13.168], [7.391, 5.918, 17.928], [3.832, 10.466, 13.946], [3.923, 8.866, 16.49], [5.951, 4.108, 11.272]]}, "structure_after_r2SCAN": {"cell_angstrom": [10.5, 10.5, 29.0], "elements": "O O O O Si O Si O O O O O Si O O Si Si Si O Si Si O O O Si O Si O O Si O O O Si O O O O O Si Si O O Si O O O O O Si Si O O O O O O Si Si O Si O O O Si Si O O Si O O Si O O Hf Hf O O O O O O O O O Hf Hf O Hf O Hf Hf Hf Hf O O Hf O Hf O O O O O O O O Hf Hf O Hf Hf Hf O O O Hf O O O O O O Hf O Hf O O O O O O Hf Hf O O O Hf O O O O Hf Hf O Ge Ge O O Bi O O Bi O O O O O Bi Bi Ge O Ge O O O", "tags": "1011000011011110101110010000111011011111000100010111010000001110010100101121121211222112121112222122121112122222112222212112111112122121111222121111111111111111111111", "positions_angstrom": [[5.126, 6.377, 10.024], [8.443, 6.073, 7.552], [8.128, 2.775, 15.786], [5.611, 10.404, 11.916], [9.724, 2.888, 8.034], [2.887, 0.908, 7.738], [4.263, 3.494, 6.706], [10.034, 6.24, 5.542], [0.755, 8.979, 9.882], [9.644, 4.518, 13.408], [4.219, 4.968, 6.039], [10.249, 6.551, 9.946], [3.486, 1.81, 8.972], [6.6, 6.613, 12.204], [2.93, 4.837, 9.998], [7.697, 0.242, 5.563], [5.1, 3.772, 12.575], [8.454, 5.959, 5.919], [7.134, 1.579, 10.603], [2.485, 3.632, 10.977], [6.409, 5.743, 10.841], [3.634, 6.554, 7.901], [2.22, 6.694, 5.736], [9.49, 0.473, 11.311], [1.938, 1.7, 6.652], [7.77, 4.581, 5.329], [6.352, 8.117, 5.823], [4.83, 7.526, 5.678], [7.781, 5.65, 9.966], [6.014, 0.446, 10.428], [9.1, 3.101, 11.333], [3.028, 2.708, 5.95], [8.904, 8.806, 8.712], [9.125, 5.703, 9.033], [8.655, 2.882, 6.846], [9.25, 1.79, 9.095], [7.5, 5.753, 14.584], [1.057, 7.775, 12.156], [2.417, 2.253, 10.105], [8.734, 1.727, 10.607], [7.491, 9.409, 8.206], [9.236, 10.458, 5.12], [0.541, 7.594, 7.637], [0.068, 0.447, 12.525], [6.641, 9.567, 5.091], [3.904, 3.24, 8.298], [10.012, 4.357, 8.668], [6.623, 9.764, 9.524], [6.643, 8.289, 7.406], [3.596, 6.219, 9.49], [10.236, 3.429, 12.449], [5.447, 7.504, 14.44], [7.672, 0.173, 7.197], [9.998, 9.934, 13.686], [0.144, 10.117, 7.404], [0.609, 8.67, 5.236], [5.844, 3.1, 6.535], [0.024, 8.908, 8.485], [0.727, 7.261, 6.037], [7.322, 1.73, 5.011], [0.946, 7.489, 10.58], [3.577, 3.452, 12.15], [2.536, 7.263, 10.157], [1.306, 0.767, 5.479], [0.179, 10.134, 5.774], [6.22, 6.219, 13.768], [0.671, 2.4, 7.452], [9.656, 9.048, 16.228], [3.73, 6.478, 6.303], [7.495, 7.1, 5.277], [4.699, 1.026, 9.685], [7.357, 3.101, 5.918], [4.829, 4.322, 19.333], [7.879, 2.08, 20.184], [7.673, 7.468, 23.635], [1.302, 4.07, 19.988], [3.549, 7.52, 18.774], [8.821, 2.218, 24.063], [10.623, 2.244, 20.41], [9.147, 3.969, 22.25], [0.295, 8.038, 18.856], [3.015, 0.592, 18.149], [3.571, 5.714, 24.06], [1.174, 3.965, 22.057], [1.134, 9.217, 24.015], [6.76, 0.305, 20.012], [6.723, 1.458, 16.51], [8.822, 9.216, 24.063], [6.637, 3.699, 19.935], [6.422, 3.97, 22.05], [8.93, 4.521, 15.302], [4.358, 2.365, 18.466], [4.104, 9.406, 18.764], [7.674, 3.968, 23.636], [3.577, 9.221, 24.059], [6.381, 9.219, 24.004], [5.013, 9.22, 22.53], [0.681, 3.568, 18.141], [10.265, 9.218, 22.541], [3.576, 2.218, 24.059], [10.663, 0.454, 18.436], [3.893, 3.968, 22.242], [4.66, 1.752, 16.357], [1.455, 9.911, 15.454], [1.727, 1.948, 15.982], [3.897, 7.469, 22.25], [5.735, 2.438, 13.209], [5.012, 2.22, 22.529], [7.676, 0.467, 23.636], [1.132, 2.22, 24.018], [10.264, 2.219, 22.542], [2.426, 3.967, 23.64], [3.164, 0.485, 15.913], [5.251, 9.389, 20.395], [9.146, 7.471, 22.244], [6.376, 5.719, 24.007], [2.426, 7.468, 23.64], [6.423, 7.467, 22.048], [1.175, 7.471, 22.056], [2.762, 8.07, 14.156], [3.896, 0.471, 22.243], [2.538, 5.507, 19.474], [5.638, 0.328, 18.275], [2.431, 0.468, 23.641], [3.312, 6.379, 16.204], [9.218, 9.119, 18.278], [8.199, 0.45, 17.477], [8.445, 9.801, 19.992], [6.652, 0.394, 14.758], [1.129, 5.722, 24.008], [0.54, 4.489, 15.6], [8.819, 5.721, 24.059], [5.01, 5.718, 22.532], [4.043, 5.697, 17.974], [6.38, 2.221, 24.003], [6.407, 2.836, 18.031], [7.731, 7.88, 18.173], [1.681, 7.326, 19.947], [5.28, 2.004, 20.373], [9.149, 0.468, 22.25], [1.175, 0.467, 22.06], [6.424, 0.467, 22.05], [1.601, 0.763, 19.815], [10.26, 5.721, 22.535], [3.212, 3.863, 17.291], [1.583, 3.594, 16.61], [5.534, 0.73, 13.498], [8.816, 5.531, 17.0], [5.134, 4.988, 13.643], [10.127, 0.576, 15.672], [2.403, 9.401, 20.065], [2.682, 2.462, 19.828], [9.298, 2.213, 18.56], [5.886, 6.049, 17.395], [0.245, 5.74, 20.481], [1.064, 3.92, 11.657], [7.674, 5.27, 19.465], [1.591, 0.109, 12.185], [2.991, 9.094, 12.303], [0.444, 8.147, 14.671], [3.994, 7.727, 15.399], [10.53, 1.962, 13.186], [7.535, 6.184, 17.961], [3.91, 10.717, 13.982], [4.071, 9.145, 16.501], [5.961, 4.238, 11.271]]}, "run_times": ["melt and quench of 2 cells with the learned potential PET-MAD, 64 runs (166 atoms): 2,166 to 7,622 s each on 4 vCPUs (AMD EPYC, Intel Xeon).", "r²SCAN relaxation, 128 runs (166 atoms): 136 to 1,329 s each on 16 vCPUs (AMD EPYC, Intel Xeon).", "HSE06 single point, 4 runs (166 atoms): 404 to 640 s each on 16 vCPUs (AMD EPYC, Intel Xeon)."]}